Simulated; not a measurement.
{"formula": "Ba3Sc2AmO9", "space_group": "P-3m1", "property": "magnetic ground state among collinear orders", "method": {"name": "r²SCAN", "program": "dft", "known_error": "On compounds of Ce, Yb and the actinides in our tests, it told rightly whether a magnet has a net moment or is an antiferromagnet in 29 of 41, and gave moments to 30 of 43 that have no magnetic order."}, "notes": ["The moments are spins alone, and a site's is that within a sphere whose radius is about 0.4 of its atom's shortest bond.", "A label such as O2 counts that element's sites, in the structure's order.", "The values with spin–orbit coupling rest on a further run, with no atom moved and the spins started along c. All the others leave it out.", "Nearly all the compounds of Am from which the hull is built are copies of like elements' compounds, so a missing competing phase is likelier than usual.", "A partly filled 5f shell has several states in r²SCAN, and a calculation can end in one that is up to 0.1 eV per atom above the lowest, with another gap and another ranking of the magnetic orders. In our tests against measurement, r²SCAN bound trivalent americium too weakly, by about 0.8 eV for each Am atom, and tetravalent by 0.4. So it can make americium divalent where it really isn't.", "The moments on americium are the spins alone, without the orbital moment, which opposes the spin and is usually as large or larger. The real moments on americium, and their order, may be quite different, or they may vanish.", "r²SCAN puts the filled 5f levels of americium too high and the empty ones too low, so the real gap may be much wider than r²SCAN's, as it was by 1.5 to 2 eV in our tests of three dioxides.", "The ground state's two gaps alone don't show whether spin–orbit coupling has inverted the bands."], "caution": "Some of these results are doubtful; see the notes after them.", "values": {"magnetic_order": "antiferromagnetic", "kind_of_order_is_decided_in_this_method": false, "net_moment_μB_per_formula_unit": 0.0, "site_moments_μB": {"Am": [3.17, -3.17], "O2": [0.12, -0.12, 0.09, -0.09]}, "with_spin_orbit": {"sizes_of_spin_moments_μB": {"Am": 2.9}}, "without_it_on_the_same_k_points": {"sizes_of_spin_moments_μB": {"Am": 3.17}}, "list_of_orders": [{"order": "the ground state's order (spins opposed in 2/3 of the Am–Am pairs at 5.93 Å and all at 7.28 Å)", "energy_meV_per_magnetic_atom": -95}, {"order": "spins opposed in 2/3 of the Am–Am pairs at 5.93 Å and none at 7.28 Å", "energy_meV_per_magnetic_atom": -88}, {"order": "spins opposed in none of the Am–Am pairs at 5.93 Å and all at 7.28 Å", "energy_meV_per_magnetic_atom": -82}, {"order": "parallel spins", "energy_meV_per_magnetic_atom": 0}]}, "structure": {"cell": {"a": 5.919, "c": 7.295}, "sites": [["Ba", "1a", 0, 0, 0], ["Ba", "2d", "1/3", "2/3", 0.3199], ["Sc", "2d", "1/3", "2/3", 0.8489], ["Am", "1b", 0, 0, 0.5], ["O", "3e", 0.5, 0, 0], ["O", "6i", 0.1642, 0.8358, 0.6629]], "relaxed_in": "r²SCAN", "starting_structure": "a guess, made by putting other elements into another crystal's structure, with its cell estimated from like compounds, by learned potentials and a fit to DFT's volumes"}, "ground_state": {"method": "r²SCAN", "program": "dft", "energy_above_hull_meV_per_atom": 0}, "notes_on_the_results": {"notes": ["By their coarse meshes of k-points, the list's energies can be several meV off.", "The magnetic order is undecided, since the states that were compared may fill their orbitals differently. The values are for the one that ends lowest. Spins are opposed in 2/3 of the Am–Am pairs at 5.92 Å and in all at 7.30 Å. The spins form alternating (011) layers, 4.2 Å apart.", "This is the lowest state found from four collinear starts. The list's distances and energies, per Am, are from rougher runs with fewer k-points, on the structure relaxed from parallel spins. With the two compared states relaxed and with the full k-points, this state lies 21 meV per Am below parallel spins.", "Started afresh as the opposed orders were, parallel spins lie at −83 meV per Am too, with another filling of the orbitals. So the differences from parallel spins in the list aren't couplings of the spins, and the order is in doubt.", "In its magnetic order, a distortion shifts atoms by up to 0.05 Å, which is averaged out in the structure that is given. Before that averaging, Am has 6 O (2 at 2.04 and 4 at 2.07 Å)."]}}